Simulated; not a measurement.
{"material": "amorphous Si₈₉Ba₁₁ oxide", "nominal_atomic_percent": {"Ba": 3.81, "O": 65.4, "Si": 30.8}, "how_its_cells_were_made": "The learned potential PET-MAD-S 1.6 cooled 6 melts of about 101 atoms (starting temperature 4100 to 4500 K) at 89 to 99 K/ps, with its pressure corrected to DFT's, to 45% of their starting temperature, and then to 300 K in a few ps. VASP, in r²SCAN+rVV10 without spin, then relaxed each glass's atoms and volume at 0 K. Springs kept the hot anions from pairing. So fast a quench leaves more disorder than a real glass has, and the composition may really crystallise or unmix.", "cell": "Number 6 of 6. One cell's values scatter about the glass's.", "atoms_in_the_cell": {"Ba": 4, "O": 66, "Si": 31}, "structure": {"method": "A learned potential's quench, last relaxed in r²SCAN+rVV10 by our DFT code.", "cubic_cell_side_angstrom": 11.409, "positions_angstrom": {"Ba": [[0.61, 3.7, 5.21], [2.1, 10.27, 5.67], [7.21, 4.9, 10.74], [1.08, 9.82, 10.63]], "O": [[0.44, 7.01, 5.27], [4.34, 5.13, 10.11], [6.84, 4.12, 4.39], [2.85, 6.04, 0.65], [3.35, 7.59, 10.01], [5.33, 6.93, 0.35], [9.78, 8.18, 1.2], [1.92, 1.5, 0.26], [9.87, 0.87, 6.86], [2.2, 5.79, 3.8], [6.32, 11.18, 10.25], [4.66, 4.88, 3.05], [2.18, 8.48, 3.9], [8.35, 4.22, 6.59], [5.65, 4.39, 6.74], [8.38, 8.7, 7.87], [6.62, 7.25, 6.44], [5.87, 10.85, 4.07], [7.75, 10.9, 2.14], [10.01, 3.39, 11.14], [2.2, 9.18, 8.23], [10.27, 3.31, 2.45], [7.81, 1.22, 11.38], [6.83, 2.15, 6.2], [4.16, 7.35, 7.53], [7.47, 9.57, 5.63], [4.86, 9.42, 11.37], [3.18, 1.2, 2.56], [4.88, 9.06, 5.7], [10.52, 5.46, 6.74], [6.04, 8.93, 2.18], [3.42, 4.11, 5.26], [6.02, 1.64, 8.74], [8.64, 5.77, 8.77], [0.43, 6.86, 0.1], [10.9, 7.88, 7.64], [8.24, 0.14, 8.77], [0.72, 1.56, 2.66], [7.42, 8.35, 11.38], [9.83, 0.88, 1.65], [0.84, 1.37, 5.84], [10.25, 3.67, 8.46], [10.5, 10.26, 8.55], [10.47, 1.29, 9.47], [4.73, 9.55, 8.84], [5.3, 0.05, 1.67], [1.52, 10.65, 1.48], [10.11, 1.5, 4.33], [3.18, 4.43, 7.79], [9.19, 7.49, 5.67], [9.84, 5.57, 1.2], [8.12, 2.61, 9.49], [5.64, 11.32, 6.67], [3.15, 2.72, 9.7], [11.05, 10.47, 5.27], [5.54, 2.43, 2.9], [9.18, 10.4, 0.01], [4.45, 6.54, 5.06], [0.74, 4.4, 0.93], [1.73, 4.99, 9.96], [4.48, 2.15, 0.45], [4.28, 2.16, 6.86], [6.93, 4.39, 1.7], [9.77, 8.31, 10.05], [3.65, 0.12, 10.26], [0.16, 6.96, 2.72]], "Si": [[9.73, 2.74, 9.67], [10.53, 1.72, 2.8], [1.31, 7.21, 3.88], [3.72, 5.38, 4.23], [3.98, 6.48, 10.99], [4.16, 3.76, 6.67], [5.04, 7.51, 6.19], [4.65, 1.5, 1.95], [3.09, 4.3, 9.39], [5.74, 1.44, 7.16], [10.86, 0.59, 5.57], [7.93, 8.22, 6.39], [1.81, 0.76, 1.76], [6.97, 3.75, 5.95], [6.24, 10.51, 2.54], [8.57, 0.19, 0.93], [10.54, 4.1, 1.08], [3.32, 1.62, 10.86], [7.27, 1.07, 9.74], [6.07, 3.99, 2.94], [9.34, 4.83, 7.73], [4.92, 10.49, 10.14], [3.55, 8.44, 8.58], [9.86, 8.76, 8.49], [8.97, 8.82, 11.36], [10.75, 6.92, 1.36], [9.77, 0.3, 8.35], [1.42, 5.56, 0.04], [5.92, 8.43, 0.64], [10.62, 7.02, 6.29], [6.01, 10.23, 5.54]]}}, "density": {"method": "The volume that VASP's r²SCAN+rVV10 gave after the learned potential's quench.", "known_error": "It was 4% from the measured density (root mean square) in 45 oxide glasses and dense films.", "g_per_cm3": 2.77}, "thermal_conductivity": {"method": "Calculated by the harmonic theory of Allen and Feldman, in r²SCAN+rVV10 without spin, by our plane-wave PAW DFT code. That relaxed the cell's atoms again at its volume, to 0.003 eV/Å, and found its force constants by perturbation theory, at 500 eV and Γ. They were interpolated to 4×4×4 wavevectors, with the long-ranged forces of the Born charges. A mode's diffusivity sums its couplings to the others by the heat flux, and we gave that sum's delta function a Gaussian's standard deviation of 1.4 meV, which is four spacings of the lower half of the modes. The modes have Bose–Einstein statistics, and the structure is frozen at every temperature. Anharmonicity, the long free paths of sound waves, any electrons' heat and a film's interfaces are left out.", "known_error": "It usually reads low, and it failed its check on films. For about 55 bulk oxide glasses at room temperature, it gave a median 0.8 of the measured value, and 0.65 to 1.1 for eight in ten. About a quarter of those were measured as diffusivities, which we multiplied by our own heat capacities. For 19 oxide and nitride films the median was 0.8 too, but that range was 0.5 to 1.6, and it predicted the changes between one laboratory's films no better than assuming none. In–Zn and In–Ga–Zn oxides read 0.45 to 0.75, and no oxide of Hf or Zr could be checked. Other temperatures are nearly unchecked, and the cold values can be much lower still, as Si₃N₄'s was at 100 K.", "at_300_k_w_per_m_k": 0.805, "along_x_y_and_z_at_300_k_w_per_m_k": [0.709, 0.84, 0.865], "by_temperature_w_per_m_k": {"100 K": 0.402, "150 K": 0.555, "200 K": 0.664, "250 K": 0.744, "300 K": 0.805, "400 K": 0.89, "500 K": 0.944, "600 K": 0.98}}, "dielectric_response": {"method": "Perturbation theory in r²SCAN+rVV10 by our DFT code, on a shifted 2×2×2 mesh, with the ions' part from the harmonic modes at Γ. One soft mode can dominate that part in a cell.", "known_error": "These weren't themselves checked against measurements. In 356 oxide cells both constants were a median 2% above those of a method in VASP, whose static constant erred by about 25% against measured oxides. That one was 1.6 to 1.8 times too high for five of nine films with much La or Zr, and only 0.4 to 0.6 of the four highest measured constants, those of Nb₂O₅, SrTa₂O₆, LaLuO₃ and a bismuth borate.", "electronic_dielectric_constant": 2.34, "static_dielectric_constant": 5.91, "mean_born_charges_e": {"Ba": 2.57, "O": -1.65, "Si": 3.18}}, "run_times": ["r²SCAN+rVV10 relaxation, perturbation theory with a field and Allen–Feldman sums in our DFT code (101 atoms): 439 s on 16 vCPUs (AMD EPYC)."]}